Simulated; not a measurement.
{"material": "Fm-3m Pd(111) on P6₃/mmc Cr₂AlC(0001)", "family": "joints between two conductors", "design": {"substrate": "Cr2AlC", "film": "Pd", "fit": 1}, "method": "One abrupt interface between two stoichiometric slabs in vacuum, at 0 K, with the film strained to the substrate. Indices are on the axes of each space group's standard setting. Each crystal was relaxed beforehand in r²SCAN+rVV10 in VASP. The learned potential PET-MAD ranked its faces and endings, and with D3 chose the arrangement, and but for magnetic metals and some other magnets set the film's thinning and inner displacements and each slab's far face, which DFT holds as they are. r²SCAN+rVV10 in our DFT code (PAW, 480 eV, dipole correction) relaxed up to 6 Å on each side of the interface, and the same atoms of each slab alone, for up to three pairs of endings. The values are those of the pair with the highest work of separation less the cost of its two cuts, which is the potential's less what the bare slabs gain in DFT.", "check_against_measurements": {"summary": "The works were compared with published values for 30 pairs. The 6 pairs of solid elements, whose values rest on estimated surface energies, were 0.27 J/m² off (root mean square), but the 24 of a metal on a carbide, nitride or boride, mostly measured as liquid drops and then raised by 28% (the median by which the solid metals' calculated surface energies exceed their liquids' measured surface tensions), were 1.3 J/m² too high on average, and their differences hardly beat predicting none (1.15 against 1.26 J/m²). The work functions of 41 faces, nearly all of elements, were 0.31 eV off, and 0.11 eV too low on average. Works between other compounds, and the distance, are unchecked. About a fifth of the library was added after this comparison: most of its magnets, ordered alloys and semimetals, every crystal of over 24 atoms, and those with Pr, Nd or a noble gas.", "properties": {"work of separation": {"bar": "missed, with an error in a change of 1.18 J/m², against a bar of 0.45 and 1.44 for predicting no change", "least_change_taken_as_resolved": "1.45 J/m²"}, "contact potential": {"bar": "missed, with an error in a change of 0.41 eV, against a bar of 0.30 and 0.82 for predicting no change", "least_change_taken_as_resolved": "0.45 eV"}}}, "warnings": ["Cr₂AlC is taken to have no magnetic order, and so has no spin here, whether or not r²SCAN would give it a moment.", "Nothing tests how far the two crystals would react in time, or whether this interface could be grown. Other faces, endings or oxygen contents can give very different values."], "substrate": {"formula": "Cr2AlC", "space_group": "P6_3/mmc", "lattice_lengths_A": [2.824, 2.824, 12.603], "face": "(0001)", "cells_in_the_ending": 1, "outer_planes_before_relaxing": "Al, Cr at 2.1 Å", "on_the_relaxed_bare_face": "each element's outermost atom lies at a depth of 0.0 Å for Al, 2.1 Å for Cr and 3.1 Å for C", "bare_work_function_eV": 4.5}, "film": {"formula": "Pd", "space_group": "Fm-3m", "lattice_lengths_A": [3.897, 3.897, 3.897], "face": "(111)", "cells_in_the_ending": 1, "outer_planes_before_relaxing": "Pd, Pd at 2.3 Å", "note": "The lattice lengths are the unstrained crystal's, and the bare levels the strained film's.", "bare_work_function_eV": 5.23}, "fit": "1 cell of Pd(111) on 1 of Cr₂AlC(0001), with [1-10] along [11-20], in 6.9 Å² and 14 atoms; the film is strained by +2.5% and +2.5% in the plane and −2.1% along its normal", "values": {"work_of_separation_J_per_m2": 5.9, "shortest_distance_across_A": 2.53, "contact_potential_eV": 0.73}, "standard_errors": {}, "definitions": {"work_of_separation_J_per_m2": "The energy to part the interface into two relaxed slabs, with the film still strained.", "shortest_distance_across_A": "The shortest distance between an atom of the substrate and one of the film.", "contact_potential_eV": "The film's work function less the substrate's, on the bare faces that join."}, "search": ["the learned potential PET-MAD, with D3's dispersion, relaxed 32 placings of 2 pairs of endings, and has a work of separation of 6.14 J/m² for this one", "Cr₂AlC ends, before relaxing and in one cell of its face, in Al, Cr at 2.1 Å"], "other_endings": ["in the same DFT with Cr₂AlC ending in Cr, C at 1.1 Å, Cr at 2.1 Å, which ranks 0.72 J/m² behind: contact potential +0.51 eV and work of separation 5.23 J/m², with a bare work function of 4.72 eV for Cr₂AlC and Pd–Cr nearest across (its joined cell's furthest atom, of Cr, moved 0.06 Å)"], "bonding": "shortest distance across 2.53 Å (Pd–Al, the film's atom first); contacts within 1.17 times their covalent radii and 0.7 Å of both atoms' shortest: Pd–Al 43.4 per nm² at 2.53 Å", "structure": {"cell_A": [[2.824, 0.0, 0.0], [-1.412, 2.446, 0.0], [0.0, 0.0, 38.4]], "symbols": "Cr C Cr Al Cr C Cr Al Pd Pd Pd Pd Pd Pd", "substrate_atoms": 8, "positions_from_the_learned_potential_A": [[0.0, 1.63, 7.48], [0.0, 0.0, 8.49], [1.42, 0.82, 9.58], [0.0, 1.63, 11.68], [1.42, 0.81, 13.79], [-1.41, 2.44, 14.86], [0.01, 1.63, 15.94], [1.42, 0.81, 18.04], [-1.39, 2.44, 30.92], [1.43, 0.81, 28.72], [0.02, 1.63, 26.55], [-1.4, 2.44, 24.38], [1.43, 0.82, 22.18], [0.01, 1.63, 19.93]], "relaxed_positions_A": [[0.0, 1.63, 7.48], [0.0, 0.0, 8.49], [1.42, 0.82, 9.58], [0.0, 1.63, 11.68], [1.42, 0.81, 13.76], [-1.41, 2.44, 14.83], [0.0, 1.63, 15.89], [1.42, 0.81, 17.97], [-1.39, 2.44, 30.93], [1.43, 0.81, 28.73], [0.02, 1.62, 26.56], [-1.4, 2.45, 24.38], [1.41, 0.82, 22.17], [0.01, 1.63, 19.9]], "largest_force_eV_per_A": 0.014}, "run_times": ["structure search with the learned potential PET-MAD and D3 (14 atoms): 79 s on 16 vCPUs (AMD EPYC).", "r²SCAN+rVV10 relaxation of a slab in our DFT code, 5 runs (6 to 14 atoms): 16 to 98 s each on 16 vCPUs (AMD EPYC, Intel Xeon).", "r²SCAN+rVV10 single point of a slab in our DFT code, 5 runs (6 to 14 atoms): 8 to 55 s each on 16 vCPUs (AMD EPYC, Intel Xeon)."]}